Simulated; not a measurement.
{"material": "amorphous AlN", "defect": "interstitial Al", "method": "These results are calculated by density functional theory, in the hybrid HSE06 unless a key names another functional. The film is modelled by 6 periodic cells, with no surface, which were chosen from 12 for a low energy and a wide gap. First the learned potential PET-MAD-S 1.6 quenched them from the melt at about 100 K/ps, with springs to keep hot anions from pairing. r²SCAN then aged each by keeping whichever of over 100 local disturbances lowered it, and r²SCAN+rVV10 relaxed it to zero stress. Plain r²SCAN then relaxed its atoms once more. Each site is a random hollow of a cell. The film only relaxes about the defect, and isn't melted or annealed with it. The search can move the defect by a bond or more, and to another place at each charge. Our plane-wave PAW DFT code relaxed each charge at fixed volume and spin, first in r²SCAN (500 eV) from distorted starts and from the neighbouring charges' structures, and then in HSE06 (450 eV) from the best of those, at the k-point (¼, ¼, ¼), with Γ too for the band edges. Spin–orbit coupling and zero-point motion are left out. Charged cells have Kumagai and Oba's correction, and vertical levels that of Gake et al., both in our own code, with the film's dielectric constants from perturbation theory in r²SCAN, at Γ in one to three of its cells.", "known_error": "In our tests, mostly on vacancies, H and main-group guests in oxides and nitrides, a site's thermodynamic level in HSE06 moved by 0.05 eV in VASP at the same structures (root mean square), by 0.2 in a cell four times as large, and by 0.2 with 60% more starts, which moved a mean of six sites by 0.1. Most hardly moved, and a few by 1 eV or more. Those starts moved HSE06's vertical levels by 0.4 eV, and formation energies in both HSE06 and r²SCAN by 0.2, apart from two sites in Si₃N₄. Where we compared them, HSE06's gaps of such cells lay from about 1.5 eV under measured ones (SiO₂ and AlN) to about 1 over (Nb₂O₅), so whether a level near an edge is in a real film's gap isn't settled.", "check_against_measurements": "We found no measured level of an identified defect in an amorphous nitride. In HSE06, eleven vertical levels in amorphous oxides were 0.9 eV from measured absorption, photoemission and detrapping energies (root mean square), which misses our bar of 0.6, though an absorption also has the attraction that these leave out. The error in a change was 1.2 eV, against 2.1 for predicting none. HSE06's thermodynamic levels in two silicate glasses failed against redox potentials in melts: under 80% of pairs were in order, and changes were worse than predicting none. A melt compensates each charge and these cells don't, and the errors follow the defect's charge, by about 1 eV for each unit.", "definitions": "A level is the Fermi level at which two relaxed charges are equal in energy, whatever barrier lies between them. A vertical level keeps the atoms of its first charge, and has no attraction between electron and hole. Each method's edges are its own highest filled and lowest empty levels of the same cell with nothing added. They can be tail states, and they and the film's own traps can lie on the miscoordinated atoms that a fast quench leaves. U is the level at which a charge gains an electron less that at which it loses one. It is given only at sites where every carrier is on or beside the defect, so its mean needn't be the difference of the mean levels. A carrier counts as spread if under about half of it lies in a sphere of 15 atoms' volume. So small a cell can't hold a shallow, hydrogen-like state. A state with no unpaired electron is spin-restricted. Each method has its own state of each charge, which is the lowest that it found, except that one with a spread carrier has to be 0.7 eV lower to count, and one with a carrier trapped elsewhere 0.5 eV. Charges that weren't tried can be lower, as the film itself can trap further carriers. A bond is any contact within 0.45 Å of the covalent radii's sum that no third atom bridges at over 80°. Formation energies have the Fermi level at the method's own valence edge, and exchange atoms with fcc Al. They leave out what the glass itself gained, where undoing the defect shows a gain. An atom's spin or share is that in its Voronoi cell.", "charges_tried": ["+3", "+2", "+1"], "site": "2 of 6", "place_angstrom": [6.85, 3.73, 10.22], "the_host_cells_atoms_by_number_of_bonds_in_r2scan": {"Al": {"4": 53, "5": 1}, "N": {"3": 3, "4": 47, "5": 4}}, "structure_before_relaxing_made_from_the_r2scan_host": {"lattice_angstrom": [[10.742, 0.172, 0.075], [0.171, 10.471, 0.019], [0.075, 0.019, 10.5]], "positions_angstrom": {"Al1": [9.69, 9.72, 7.01], "Al2": [7.96, 9.55, 8.85], "Al3": [1.44, 8.72, 1.85], "Al4": [10.16, 3.33, 4.6], "Al5": [1.28, 1.57, 2.38], "Al6": [2.78, 4.2, 3.59], "Al7": [6.83, 9.28, 5.99], "Al8": [10.4, 0.65, 5.07], "Al9": [3.72, 4.51, 6.25], "Al10": [6.94, 7.58, 0.32], "Al11": [4.84, 2.05, 5.24], "Al12": [8.0, 5.12, 9.97], "Al13": [9.15, 7.67, 5.15], "Al14": [3.3, 7.26, 6.69], "Al15": [6.4, 3.87, 7.47], "Al16": [8.23, 5.8, 2.76], "Al17": [6.17, 9.57, 2.76], "Al18": [10.28, 2.61, 10.4], "Al19": [5.05, 0.64, 0.09], "Al20": [1.23, 2.84, 7.43], "Al21": [0.98, 8.17, 5.29], "Al22": [10.29, 7.04, 7.98], "Al23": [7.89, 0.33, 0.85], "Al24": [9.66, 4.16, 7.92], "Al25": [7.35, 6.65, 7.87], "Al26": [6.03, 6.6, 5.17], "Al27": [0.75, 3.98, 2.06], "Al28": [9.0, 8.18, 1.91], "Al29": [2.38, 1.64, 5.2], "Al30": [8.74, 3.0, 1.98], "Al31": [2.7, 0.1, 10.37], "Al32": [10.61, 9.78, 9.91], "Al33": [7.98, 2.14, 9.49], "Al34": [5.94, 2.25, 2.35], "Al35": [1.61, 10.34, 7.5], "Al36": [5.25, 5.43, 2.08], "Al37": [3.67, 3.27, 0.72], "Al38": [10.5, 6.81, 0.25], "Al39": [5.08, 8.67, 8.66], "Al40": [6.81, 4.18, 4.36], "Al41": [0.39, 6.34, 3.15], "Al42": [6.09, 0.75, 7.74], "Al43": [3.8, 10.45, 2.84], "Al44": [4.26, 8.19, 0.99], "Al45": [1.86, 4.78, 9.13], "Al46": [0.87, 5.23, 5.67], "Al47": [8.82, 1.64, 6.78], "Al48": [7.56, 1.15, 4.05], "Al49": [3.49, 7.35, 3.75], "Al50": [4.03, 9.53, 5.79], "Al51": [2.53, 5.95, 1.22], "Al52": [3.65, 2.29, 8.17], "Al53": [4.74, 5.85, 9.6], "Al54": [2.29, 7.85, 9.4], "N55": [0.79, 4.61, 3.87], "N56": [3.53, 5.72, 2.81], "N57": [0.39, 3.41, 9.02], "N58": [9.34, 7.14, 3.39], "N59": [7.48, 7.48, 6.11], "N60": [5.32, 9.75, 7.14], "N61": [4.55, 7.74, 5.32], "N62": [1.57, 7.81, 3.53], "N63": [0.93, 6.51, 9.1], "N64": [2.83, 3.93, 7.79], "N65": [2.39, 3.09, 2.1], "N66": [3.68, 1.76, 9.99], "N67": [10.7, 3.88, 6.39], "N68": [8.13, 2.98, 7.82], "N69": [7.93, 10.48, 7.16], "N70": [1.64, 9.71, 9.27], "N71": [3.88, 7.24, 8.48], "N72": [10.51, 8.65, 0.97], "N73": [5.34, 3.69, 1.46], "N74": [2.52, 7.71, 0.72], "N75": [2.37, 1.4, 7.1], "N76": [3.26, 4.91, 10.36], "N77": [5.11, 0.66, 1.93], "N78": [10.51, 0.79, 7.04], "N79": [9.68, 8.77, 8.57], "N80": [5.3, 2.29, 7.2], "N81": [2.29, 8.91, 6.43], "N82": [6.5, 5.85, 3.45], "N83": [7.02, 9.94, 4.32], "N84": [5.84, 4.86, 5.97], "N85": [10.11, 9.33, 5.25], "N86": [6.37, 5.2, 8.84], "N87": [0.86, 1.57, 4.19], "N88": [4.47, 8.69, 2.73], "N89": [8.46, 3.47, 0.13], "N90": [6.22, 2.47, 4.19], "N91": [2.58, 5.88, 5.79], "N92": [8.96, 5.8, 8.41], "N93": [6.87, 8.1, 9.02], "N94": [9.37, 0.86, 10.11], "N95": [3.4, 3.2, 4.99], "N96": [10.62, 6.93, 6.13], "N97": [10.56, 2.64, 1.69], "N98": [3.75, 0.51, 4.64], "N99": [8.46, 6.46, 0.81], "N100": [8.97, 1.82, 4.99], "N101": [5.36, 6.72, 0.66], "N102": [0.66, 5.66, 1.41], "N103": [6.74, 0.72, 9.64], "N104": [7.73, 1.5, 2.19], "N105": [7.48, 9.09, 1.38], "N106": [2.2, 10.48, 1.74], "N107": [8.65, 4.13, 3.47], "N108": [4.48, 9.54, 10.19], "Al109": [6.85, 3.73, 10.22]}}, "gap_in_hse06_ev": 3.49, "gap_in_r2scan_ev": 2.74, "levels": [{"charges": "+3/+2", "above_valence_edge_in_hse06_ev": 2.68, "below_conduction_edge_in_hse06_ev": 0.81, "above_valence_edge_in_r2scan_ev": 2.02, "notes_on_hse06": ["Here a carrier lies mainly on the film's atoms beyond the defect's first neighbours at charge +2, in a trap that the film has anyway or that the defect made, or the defect has moved."]}, {"charges": "+2/+1", "above_valence_edge_in_hse06_ev": 1.86, "below_conduction_edge_in_hse06_ev": 1.63, "above_valence_edge_in_r2scan_ev": 1.35, "notes_on_hse06": ["Here a carrier lies mainly on the film's atoms beyond the defect's first neighbours at charge +2 and +1, in a trap that the film has anyway or that the defect made, or the defect has moved."]}, {"charges": "+3/+1", "above_valence_edge_in_hse06_ev": 2.27, "below_conduction_edge_in_hse06_ev": 1.22, "above_valence_edge_in_r2scan_ev": 1.68, "notes_on_hse06": ["Here a carrier lies mainly on the film's atoms beyond the defect's first neighbours at charge +1, in a trap that the film has anyway or that the defect made, or the defect has moved."]}], "states_in_hse06": [{"charge": "+3", "unpaired_electrons": 0, "lowest_of_the_charges_tried_at_fermi_levels": "below 2.27 eV", "formation_energy_in_r2scan_ev": -4.48, "correction_included_in_hse06_ev": 1.49, "bonds_of_the_added_Al": "N at 1.88, N at 1.89, N at 1.96, N at 2.00 Å", "Al_atoms_that_moved_over_1.2_angstrom_and_may_have_moved_the_defect": 1, "unpaired_electrons_tried_in_either_method": [0], "starts": {"HSE06": 1, "r²SCAN": 15}, "largest_force_ev_per_angstrom": 0.01, "relaxed_positions_of_atoms_that_moved_over_0.15_angstrom": {"Al1": [9.67, 10.04, 7.02], "Al2": [7.87, 8.72, 7.92], "Al4": [10.29, 3.35, 4.4], "Al7": [6.13, 8.97, 5.61], "Al8": [10.44, 0.66, 4.91], "Al9": [3.25, 4.45, 6.38], "Al12": [8.15, 5.28, 10.01], "Al13": [9.12, 7.86, 5.14], "Al15": [6.55, 3.65, 7.51], "Al18": [10.07, 2.6, 10.42], "Al20": [1.09, 2.55, 7.51], "Al23": [7.79, 0.46, 0.75], "Al25": [7.27, 6.23, 7.59], "Al26": [6.17, 6.44, 5.13], "Al33": [8.22, 1.34, 8.82], "Al40": [7.14, 4.16, 4.44], "Al45": [1.74, 4.7, 9.18], "Al47": [9.33, 2.26, 6.54], "Al50": [3.67, 10.12, 6.21], "N59": [7.51, 7.69, 6.21], "N61": [4.74, 7.59, 5.32], "N64": [2.61, 3.73, 7.86], "N68": [8.28, 2.92, 7.84], "N69": [7.93, 10.56, 7.52], "N73": [5.38, 3.61, 1.31], "N75": [2.5, 1.19, 7.04], "N78": [10.62, 1.01, 7.09], "N79": [9.72, 8.76, 8.37], "N84": [6.66, 4.97, 6.2], "N86": [6.31, 4.72, 9.1], "N89": [8.34, 3.6, 0.28], "N91": [2.46, 5.94, 5.88], "N93": [6.75, 7.71, 8.88], "N100": [9.04, 1.82, 4.85], "N103": [6.6, 1.35, 9.8], "N107": [8.79, 4.2, 3.47], "Al109": [6.61, 3.27, 10.38]}}, {"charge": "+2", "unpaired_electrons": 1, "carriers": "some trapped elsewhere in the film", "formation_energy_in_r2scan_ev": -2.46, "correction_included_in_hse06_ev": 1.05, "bonds_of_the_added_Al": "N at 1.87, N at 1.89, N at 1.95, N at 2.03 Å", "Al_atoms_that_moved_over_1.2_angstrom_and_may_have_moved_the_defect": 1, "atoms_with_most_spin": [{"atom": "Al8", "spin": 0.35, "from_the_added_atom_angstrom": 6.4, "bonds": "N at 1.83, N at 1.85, N at 1.86 Å"}, {"atom": "Al28", "spin": 0.25, "from_the_added_atom_angstrom": 6.0, "bonds": "N at 1.85, N at 1.88, N at 1.91 Å"}], "other_minima": [{"uncorrected_energy_over_this_in_hse06_ev": 0.1, "unpaired_electrons": 1}, {"uncorrected_energy_over_this_in_hse06_ev": 0.5, "unpaired_electrons": 1, "carriers": "on or beside the defect"}], "unpaired_electrons_tried_in_either_method": [1], "starts": {"HSE06": 3, "r²SCAN": 19}, "largest_force_ev_per_angstrom": 0.013, "relaxed_positions_of_atoms_that_moved_over_0.15_angstrom": {"Al1": [9.75, 10.05, 6.99], "Al2": [7.99, 8.69, 8.06], "Al4": [10.27, 3.31, 4.34], "Al7": [6.77, 9.46, 5.94], "Al8": [10.21, 0.45, 4.28], "Al9": [3.22, 4.35, 6.36], "Al12": [8.14, 5.27, 9.96], "Al15": [6.52, 3.68, 7.43], "Al16": [8.28, 5.97, 2.69], "Al18": [10.04, 2.62, 10.41], "Al20": [1.05, 2.56, 7.57], "Al23": [7.79, 0.52, 0.73], "Al25": [7.24, 6.25, 7.59], "Al28": [9.14, 8.73, 2.16], "Al33": [8.34, 1.31, 8.69], "Al40": [7.05, 4.31, 4.43], "Al45": [1.72, 4.74, 9.19], "Al46": [0.73, 5.18, 5.64], "Al47": [9.43, 2.2, 6.46], "N57": [0.25, 3.41, 9.08], "N58": [9.35, 7.32, 3.39], "N59": [7.57, 7.75, 6.22], "N64": [2.61, 3.77, 7.9], "N67": [10.62, 3.74, 6.36], "N68": [8.25, 2.89, 7.7], "N69": [7.88, 10.46, 7.39], "N73": [5.37, 3.65, 1.26], "N78": [10.51, 1.05, 7.44], "N79": [9.78, 8.77, 8.38], "N84": [6.57, 5.1, 6.18], "N85": [10.2, 9.42, 5.34], "N86": [6.31, 4.73, 9.06], "N89": [8.32, 3.58, 0.2], "N90": [6.19, 2.65, 4.23], "N91": [2.45, 5.84, 5.86], "N93": [6.78, 7.72, 8.94], "N100": [9.05, 1.8, 4.78], "N103": [6.62, 1.33, 9.71], "N104": [7.62, 1.64, 2.16], "N107": [8.72, 4.27, 3.45], "Al109": [6.6, 3.26, 10.32]}}, {"charge": "+1", "unpaired_electrons": 0, "carriers": "some trapped elsewhere in the film", "lowest_of_the_charges_tried_at_fermi_levels": "above 2.27 eV", "formation_energy_in_r2scan_ev": -1.11, "correction_included_in_hse06_ev": 0.64, "bonds_of_the_added_Al": "N at 1.87, N at 1.90, N at 1.96, N at 2.02 Å", "Al_atoms_that_moved_over_1.2_angstrom_and_may_have_moved_the_defect": 1, "shortest_new_or_shortened_unbridged_contacts_between_the_films_cations": ["Al8–Al28 at 2.78 Å"], "trapped_pairs": [{"what": "a pair of electrons", "mainly_on": [{"atom": "Al8", "share": 0.28, "from_the_added_atom_angstrom": 6.3, "bonds": "N at 1.88, N at 1.91, N at 1.95, Al at 2.78 Å"}, {"atom": "Al28", "share": 0.25, "from_the_added_atom_angstrom": 5.9, "bonds": "N at 1.89, N at 1.96, N at 2.02, Al at 2.78 Å"}]}], "unpaired_electrons_tried_in_either_method": [0, 2], "starts": {"HSE06": 1, "r²SCAN": 31}, "largest_force_ev_per_angstrom": 0.049, "relaxed_positions_of_atoms_that_moved_over_0.15_angstrom": {"Al1": [9.77, 10.05, 7.0], "Al2": [8.0, 8.69, 8.08], "Al4": [10.28, 3.27, 4.33], "Al7": [6.79, 9.47, 5.95], "Al8": [10.13, 0.35, 4.11], "Al9": [3.21, 4.33, 6.36], "Al12": [8.14, 5.26, 9.95], "Al13": [9.21, 7.81, 5.19], "Al15": [6.53, 3.68, 7.43], "Al16": [8.3, 6.02, 2.68], "Al18": [10.05, 2.62, 10.41], "Al20": [1.04, 2.54, 7.58], "Al23": [7.82, 0.52, 0.77], "Al25": [7.25, 6.26, 7.59], "Al26": [6.14, 6.7, 5.14], "Al28": [9.29, 8.98, 2.32], "Al33": [8.35, 1.31, 8.7], "Al38": [10.4, 6.9, 0.37], "Al40": [7.07, 4.31, 4.42], "Al45": [1.72, 4.74, 9.2], "Al46": [0.74, 5.17, 5.64], "Al47": [9.44, 2.18, 6.45], "Al48": [7.51, 1.29, 4.0], "N57": [0.25, 3.41, 9.09], "N58": [9.37, 7.35, 3.4], "N59": [7.57, 7.75, 6.22], "N64": [2.61, 3.76, 7.91], "N67": [10.62, 3.73, 6.36], "N68": [8.25, 2.88, 7.69], "N69": [7.88, 10.46, 7.4], "N73": [5.37, 3.66, 1.26], "N78": [10.51, 1.05, 7.47], "N79": [9.79, 8.77, 8.39], "N83": [6.98, 10.09, 4.31], "N84": [6.58, 5.1, 6.18], "N85": [10.21, 9.42, 5.38], "N86": [6.31, 4.73, 9.06], "N89": [8.32, 3.58, 0.19], "N90": [6.18, 2.67, 4.23], "N91": [2.46, 5.83, 5.87], "N93": [6.8, 7.72, 8.95], "N100": [9.05, 1.79, 4.76], "N103": [6.62, 1.33, 9.71], "N104": [7.6, 1.68, 2.15], "N107": [8.73, 4.29, 3.45], "Al109": [6.6, 3.26, 10.32]}}]}